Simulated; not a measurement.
{"formula": "Ag7TaS6", "space_group": "Pc", "property": "point defect", "of": {"defect": "Cl on S's site", "site": ["S", "2a", 0.9391, 0.2471, 0.3629]}, "method": {"name": "r²SCAN supercell at one k-point, searched from several starting structures in PBEsol, corrected for its size, and set against HSE06's band edges", "program": "VASP 6.6.1, with our DFT code for the band edges and the permittivity, and pydefect 0.10.1 for the correction"}, "notes": ["Only the nearest neighbours are listed, so longer bonds may be left out.", "The remaining notes are on the crystal's structure and ground state.", "r²SCAN puts Cu's and Ag's filled d levels too high, so such a compound's gap is typically 0.6 to 1.1 eV too narrow, and can close."], "caution": "The crystal's structure or ground state is in some doubt; see the notes after the results.", "values": {"host_band_gap_eV": 1.69, "stable_charges": [1, 0], "transition_levels": [{"charges": "+1/0", "above_valence_band_eV": 1.67, "below_conduction_band_eV": 0.02, "kind": "shallow donor"}], "formation_energy_with_fermi_level_at_valence_band_top_eV": {"+1": -0.2, "0": 1.46, "-1": 3.28}, "formation_energy_with_fermi_level_in_mid_gap_eV": 0.64, "growth_for_these_energies": {"favours_the_defect": "most", "chemical_potentials_from_elements_at_0_K_eV": {"Cl": -1.35, "S": -0.38}, "in_equilibrium_with": ["the phases into which the crystal would decompose, in its place", "elemental Ag", "solid Ag₂S from the Materials Project", "solid Ag₅S₂Cl (structure by analogy)"]}}, "structure": {"cell": {"a": 7.75, "b": 7.264, "c": 13.249, "beta": 126.58}, "sites": [["Ag", "2a", 0, 0.0147, 0], ["Ag", "2a", 0.0302, 0.4277, 0.9606], ["Ag", "2a", 0.2802, 0.4695, 0.7588], ["Ag", "2a", 0.4436, 0.1406, 0.9361], ["Ag", "2a", 0.6183, 0.2134, 0.7972], ["Ag", "2a", 0.8293, 0.344, 0.5662], ["Ag", "2a", 0.9599, 0.0347, 0.1987], ["Ta", "2a", 0.5727, 0.2479, 0.2615], ["S", "2a", 0.4624, 0.2341, 0.3892], ["S", "2a", 0.4212, 0.0115, 0.1198], ["S", "2a", 0.443, 0.4931, 0.6381], ["S", "2a", 0.8188, 0.273, 0.0325], ["S", "2a", 0.9391, 0.2471, 0.3629], ["S", "2a", 1.0669, 0.2691, 0.7964]], "relaxed_in": "r²SCAN", "starting_structure": "a measured one from the Crystallography Open Database"}, "ground_state": {"method": "r²SCAN", "program": "our DFT code", "energy_above_hull_meV_per_atom": 8, "magnetic_order": "none"}, "notes_on_the_results": {"notes": ["Charges from +1 to −1 were calculated, in a supercell of 56 atoms whose images lie 10.6 Å apart. There, at one mean-value k-point, away from Γ, VASP relaxed 14 defect structures with PBEsol, and then, with r²SCAN, the best at each charge that the defect held. A relaxation stops, often at its first step in the second functional, once it is predicted to gain under 4 meV more in the first or 8 meV in the second, and that gain is counted. One that runs out of steps may have up to 50 meV left. The size correction (after Kumagai and Oba) uses a static permittivity taken as 12.2 to 17.5 by axis. In our DFT code's perturbation theory with r²SCAN a polar vibration is too near zero in frequency to fix the permittivity, and that vibration is taken as real and very soft. Of two sites it is on the one that is lowest at a charge of +1, by 0.08 eV in PBEsol. Its other charges were started only there, and on another site its levels may differ. Of the six sites that S has, only three were calculated.", "Aligned by the mean electrostatic potential, HSE06's valence-band top lies 0.45 eV below r²SCAN's, and its conduction-band bottom 0.15 eV above r²SCAN's, whose gap is 1.09 eV with the supercell's settings. These values leave out spin–orbit coupling, which hardly changes the ground state's gap. Unless it is said below, a deep level stays put while those edges move, so its depth changes by that edge's shift.", "The level (+1/0) is shallow: no deeper state of its electron was found by a search that began in PBEsol, and a hydrogen-like model with a calculated band mass of 0.3 free-electron masses binds it by roughly 0.021 eV. No negative state was found to be stable in the gap (though the crossing (+1/−1) lies only 0.05 eV inside the conduction band).", "At a charge of +1, it has 1 Ta at 2.31 Å, where S had 1 Ta at 2.31 Å and 3 Ag at 2.47 to 2.75 Å (of which 3 Ag are now 2.96 to 3.24 Å away), and 2 Ag atoms have moved 0.8 to 1.0 Å away from the defect's site.", "At a charge of −1 it or the atoms near it can rearrange, but the best such structure that was found misses being stable by 0.12 eV where it comes nearest: it has 1 Ta at 2.46 Å and 3 Ag at 2.71 to 2.91 Å, where S had 1 Ta at 2.31 Å and 3 Ag at 2.47 to 2.75 Å, and lies 0.8 Å off the site.", "These energies put the crystal 8 meV per atom above its competing phases of other formulas, which is within the functional's error, so it is taken as level with them, which narrows the chemical potentials' range or fixes them.", "It didn't settle on every site, so a lower one may have been missed. At a charge of −1 the extra electrons spread widely from each of the search's usual starting structures that settled in PBEsol, whose conduction band lies too low. So four distorted starting structures were relaxed again at a k-point where that band lies 0.39 eV higher. The lowest structure that kept those electrons localised was relaxed in r²SCAN at the usual k-point, and kept them there too.", "Cl₂ is taken as no richer than at 1000 K and 1 bar, and all else is at 0 K. With the Fermi level less than 0.20 eV above the valence-band top its energy is below zero, so it would form until it had pushed the Fermi level back.", "The remaining notes are on the crystal's structure and ground state.", "The crystal's relaxation moved far from the starting structure.", "Learned potentials relaxed some other structures of this formula and put them higher, and DFT didn't calculate them, so one may still be lower."], "on_the_method": {"known_error": "Twenty donors' levels were 0.15 eV from measured ones on average, but the seven deeper than 0.1 eV were 0.4 off and the worst 1.4; formation energies were 0.5 eV off for Schottky and Frenkel pairs, nearly all in halides, and a like calculation of neutral oxygen vacancies was 0.8 eV off."}}, "run_times": {"this_property": ["Our DFT code, r²SCAN single point (28 atoms, 18 k-points): 32 s on 4 vCPUs (AMD EPYC).", "Our DFT code, HSE06 single point with band energies (28 atoms, 24 k-points, bands at 3 k-points): 7.0 min on 32 vCPUs (AMD EPYC).", "Our DFT code, r²SCAN single point with band energies (28 atoms, 32 k-points, bands at 4 k-points): 16 s on 16 vCPUs (AMD EPYC).", "Our DFT code, r²SCAN DFPT Γ-point phonons, permittivity and Born charges with their ground state (28 atoms, 36 k-points, further k-points of its own for the field's response): 8.7 min on 16 vCPUs (AMD EPYC).", "Our DFT code, r²SCAN DFPT Γ-point phonons with their ground state (28 atoms, 150 k-points): 22 min on 16 vCPUs (AMD EPYC).", "pydefect, finite-size charge corrections, 15 runs: 2 to 4 s each on 4 vCPUs (AMD EPYC), summing to 47 s.", "Its runs, timed or not, include those on the perfect crystal, and any on an element, but not those behind its hull of competing phases."]}}